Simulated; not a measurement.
{"title": "First ligand exchange, on hydroxylated wurtzite ZnO(0001), with 5.6 bridging OH per nm²: HfCl₄ binds at O–H and loses Cl as HCl", "sort": "first ligand exchange", "process": "Steps of this sort occur in a precursor's half-cycle of atomic layer deposition. These molecules and this surface are one of many combinations that were calculated for comparison, and need not be a working process.", "equation": "O–H* + HfCl₄ → O–HfCl₃* + HCl", "notation": "A star marks what is bound to the surface.", "surface": "hydroxylated wurtzite ZnO(0001), with 5.6 bridging OH per nm²", "molecules": ["HfCl₄, hafnium tetrachloride", "HCl, hydrogen chloride"], "series": [{"series": "on several surfaces: HfCl₄ binds at X–H and loses Cl as HCl", "what_changes": "the surface", "here": "hydroxylated wurtzite ZnO(0001), with 5.6 bridging OH per nm²"}, {"series": "on hydroxylated wurtzite ZnO(0001), with 5.6 bridging OH per nm²: MCl₄ binds at O–H and loses Cl as HCl", "what_changes": "the central atom M", "here": "Hf"}, {"series": "on hydroxylated wurtzite ZnO(0001), with 5.6 bridging OH per nm²: HfL₄ binds at O–H and loses L as HL", "what_changes": "the ligand L", "here": "Cl"}], "method": {"slab": "The slab was cut from the bulk crystal, with 4 bilayers, of which the lowest 2 are held. It has one OH for every two top Zn, at places that were sought with the learned potential PET-MAD and ranked in r²SCAN+rVV10. Its back has H on half of the O, which fills its bands. The cell has r²SCAN+rVV10's own lattice constants. The slab is undoped, so the field of the crystal's spontaneous polarisation isn't screened by carriers. For this record DFT relaxed all but the 54 held atoms of the slab's 114 (Zn₄₈H₁₂O₅₄), in a periodic cell of 11.17 by 11.17 Å at 120° (1.08 nm²) that is 27.5 Å high.", "dft": "Plane-wave PAW DFT in our DFT code, with a cutoff of 540 eV (around which the plane waves fade out), the Γ point alone, Gaussian smearing of 0.01 eV and a dipole correction. Each gas is one molecule in a box, at the same cutoff. Structures were converged on r²SCAN+rVV10's own forces, to 0.03 eV/Å unless a doubt says otherwise, by our optimiser, in which a learned potential only chooses the next point. Each energy is then a single point with a search for lower electronic states, magnetic ones included. The values in HSE06-D3(BJ), rev-vdW-DF2, RPBE and ωB97M-V are such single points on r²SCAN+rVV10's structures, and not those methods' own minima or saddles. RPBE has no dispersion term, so can put a state that dispersion binds, as it does a large adsorbed molecule, far too high.", "search": "Paths were searched with the potential PET-MAD (PET-MAD-S 1.6, learned from r²SCAN without spin), with D3(BJ) added. From 16 choices of reacting atoms it relaxed 205 poses with the bonds half made, tried to climb from 39 of them to saddles, and drove the bonds from 52 other starts, and found 7 paths, repeats included. The choices were of these sorts: at an OH bonded to three Zn, with that group's own hydrogen; at an OH bonded to three Zn, with the proton of a neighbour, an OH bonded to three Zn; at an O atom bonded to four Zn, with the proton of a neighbour, an OH bonded to three Zn; at an OH bonded to three Zn, with that group's own hydrogen, from a start that also touches an O atom bonded to four Zn; at an OH bonded to three Zn, with that group's own hydrogen, from a start that also touches an OH bonded to three Zn. A second learned potential made 150 further searches for saddles and relaxed 200 poses of the adsorbed gas. 5 of the lowest paths were then tried in DFT. The record gives one that runs downhill from the gas if there is one, and otherwise the lowest, preferring those without side reactions. A lower path, or another reaction altogether, may exist. Any barrier between the gas and the path's start wasn't searched for in DFT.", "zero_point_terms": "They are harmonic, from the vibrations of 14 atoms at and around the reacting bonds, with all the others held. Each is for r²SCAN+rVV10's own states, and needn't suit a method whose value is between others.", "warnings": "The optimiser's points go through the program's interface for dynamics, which can warn of a trajectory's energy whenever the search jumps to an unrelated structure. A real change of electronic state at a given structure shows against its single point, and is then listed as a doubt."}, "known_errors": ["This sort of step missed our check against measurements. Against 4 measured apparent activation energies, of silanes with silica's OH and of water with Al–CH₃, with zero-point terms added, r²SCAN+rVV10 was off by 0.27 eV on average (31% of their mean size), and too low in 2. On the same structures the error was 0.26 eV (30%) in HSE06-D3(BJ), 0.28 eV (33%) in rev-vdW-DF2, 0.48 eV (56%) in RPBE. Of 5 differences over 0.3 eV between those cases, r²SCAN+rVV10 had the right sign in 3, and was off by 0.45 eV (55%) on average. One reference was measured in supercritical CO₂, and one is our slope through two measured rates. No barrier of a metal precursor, or on a nitride, was checked. As a rough test of energies, one molecule's ligand exchanges in r²SCAN+rVV10 released this share of a whole cycle's measured heat, which includes the film's condensation: 72% for Al₂O₃.", "In 97 random steps of this kind, searched with one potential, a second search with twice the tries found a path more than 0.1 eV lower, or one with no barrier, in 16, where barriers averaged 0.9 eV. Three slower ones hadn't ended, and neither search can find a mechanism that wasn't among its routes.", "On our structures, mostly of non-metals, VASP's single points repeated 133 of r²SCAN+rVV10's barriers to 0.008 eV on average (1% of their mean size), and 159 reaction energies to 0.012 eV (1%). A finer k-mesh moved such values by under 0.01 eV on average (under 1%), and by 0.17 eV at most.", "Energies are electronic ones, extrapolated to no smearing, with no zero-point, thermal or entropy terms and no spin–orbit coupling. They hold for this slab and coverage, and the slab's size wasn't varied for this case."], "doubts": ["Some of these results are doubtful; see the notes after them."], "reacting_bonds": {"site_and_mechanism": "at an OH bonded to three Zn, with the proton of a neighbour, an OH bonded to three Zn", "bonds_to_form": ["H109–Cl117", "Hf115–O106"], "bonds_to_break": ["O103–H109"], "pairs_that_the_search_drew_together": ["H112–O103"], "bonds_free_to_break_or_stay": ["Hf115–Cl117", "O106–H112"]}, "outcome": "No saddle was found, and the barrier is unknown. The atoms were dragged into the product's bonding, and fell out of it when they were let go. The path ends +0.06 eV from the products apart, with a force of 0.4 eV/Å, so it may rise well above them.", "values": [{"quantity": "barrier", "definition": "No saddle was found, in r²SCAN+rVV10. The other methods didn't test that.", "eV": null}, {"quantity": "adsorption energy", "definition": "The energy of the adsorbed complex less that of the reactants apart. It's negative where the gas binds, before it reacts. Only places near the reacting sites were searched.", "eV": {"r²SCAN+rVV10": -3.61, "HSE06-D3(BJ)": -3.94, "rev-vdW-DF2": -3.2, "RPBE": -2.12, "ωB97M-V": -3.76}, "agreement": "The slab's 4 methods with dispersion agree on the sign, and span 0.74 eV, or 20% of r²SCAN+rVV10's value. RPBE, without dispersion, has the same sign as r²SCAN+rVV10.", "zero_point_term_to_add_eV": {"r²SCAN+rVV10": 0.06}}, {"quantity": "reaction energy", "definition": "The energy of the products apart less that of the reactants apart. It's negative where the step releases energy. The surface after was relaxed from this path's end, and may not be in its lowest form.", "eV": {"r²SCAN+rVV10": -2.03, "HSE06-D3(BJ)": -2.26, "rev-vdW-DF2": -1.72, "RPBE": -0.82, "ωB97M-V": -2.1}, "agreement": "The slab's 4 methods with dispersion agree on the sign, and span 0.54 eV, or 27% of r²SCAN+rVV10's value. RPBE, without dispersion, has the same sign as r²SCAN+rVV10.", "zero_point_term_to_add_eV": {"r²SCAN+rVV10": -0.08}}, {"quantity": "reaction energy to the lowest product found", "definition": "The same equation's energy, to the lowest product of a separate search over sites and conformers, which a learned potential proposed and DFT relaxed. No path to that product was calculated. This case's series take this value. Its route or site, before it relaxed: at an OH bonded to three Zn, with that group's own hydrogen. In it O106 is bonded to Hf115 and Zn92; Hf115 is bonded to O106, O103, Cl118, Cl119 and Cl117.", "eV": {"r²SCAN+rVV10": -2.39, "HSE06-D3(BJ)": -2.73, "rev-vdW-DF2": -2.16, "RPBE": -1.36, "ωB97M-V": -2.4}, "agreement": "The slab's 4 methods with dispersion agree on the sign, and span 0.57 eV, or 24% of r²SCAN+rVV10's value. RPBE, without dispersion, has the same sign as r²SCAN+rVV10."}], "states": {"about": "All of these are r²SCAN+rVV10's, unless a key names another method. An atom's number is its place in the cell, and a bonded neighbour is any atom within about 1.3 times the sum of the covalent radii, which at a saddle can be a mere contact. Energies count from the surface before the step, with any arriving gas far away. Stiff vibrations are the harmonic ones above 1300 cm⁻¹, of the atoms around the reacting bonds alone. A slab's gap and edges are those of the whole thin slab at its k-points, surface states and underside included, so they aren't the material's own. Where a molecule has no bound empty level, its LUMO is a state of its box. The dipole is the whole cell's, and is positive where its positive end is on top.", "in_order": [{"state": "the surface before the step", "is": "a minimum", "lengths_Å": {"O103–H109": 0.96, "H112–O103": 3.36, "O106–H112": 0.96}, "stiff_vibrations_per_cm": [3830, 3832], "bonded_neighbours_Å": {"O103": "H109 0.96, Zn97 2.09, Zn92 2.20, Zn95 2.20", "O106": "H112 0.96, Zn102 2.09, Zn92 2.20, Zn94 2.21", "H109": "O103 0.96", "H112": "O106 0.96"}, "bader_charges_e": {"O103": -1.25, "O106": -1.25, "H109": 0.54, "H112": 0.54}, "gap_eV": {"r²SCAN+rVV10": 1.57, "HSE06-D3(BJ)": 2.86}, "band_edges_from_the_vacuum_eV": {"r²SCAN+rVV10": {"highest_filled": -4.23, "lowest_empty": -2.67}, "HSE06-D3(BJ)": {"highest_filled": -4.99, "lowest_empty": -2.13}}, "dipole_e_Å": 0.35}, {"state": "the arriving gas", "is": "a molecule of HfCl₄", "lengths_Å": {"Hf115–Cl117": 2.3}, "bonded_neighbours_Å": {"Hf115": "Cl117 2.30, Cl116 2.30, Cl118 2.30, Cl119 2.30", "Cl117": "Hf115 2.30"}, "bader_charges_e": {"Hf115": 2.39, "Cl117": -0.6}, "homo_lumo_gap_eV": {"r²SCAN+rVV10": 5.88, "HSE06-D3(BJ)": 6.82}}, {"state": "the adsorbed complex", "is": "a minimum off the path, the lowest that was found with the gas whole, which may lie at another site", "energy_eV": -3.61, "lengths_Å": {"Hf115–Cl117": 2.41, "Hf115–O106": 2.06, "Hf115–O105": 2.12}, "stiff_vibrations_per_cm": [3406, 3813], "bonded_neighbours_Å": {"O105": "H111 0.96, Zn99 1.95, Hf115 2.12", "O106": "H112 0.98, Zn102 1.96, Hf115 2.06", "Hf115": "O106 2.06, O105 2.12, Cl116 2.37, Cl117 2.41, Cl119 2.41, Cl118 2.74", "Cl117": "Hf115 2.41"}, "bader_charges_e": {"O105": -1.28, "O106": -1.3, "Hf115": 2.6, "Cl117": -0.69, "sum over the atoms from the gas": -0.13}, "gap_eV": {"r²SCAN+rVV10": 1.64, "HSE06-D3(BJ)": 2.96}, "dipole_e_Å": -1.56, "other_bonds_since_the_reactants": "Zn94–Cl118 and O105–Hf115 formed, and Zn91–O105, Zn92–O106, Zn94–O105, Zn94–O106 and Zn95–O103 parted"}, {"state": "the path's start", "is": "a minimum", "energy_eV": -3.42, "lengths_Å": {"H109–Cl117": 3.69, "Hf115–O106": 1.85, "O103–H109": 0.96, "H112–O103": 1.0, "Hf115–Cl117": 2.35, "O106–H112": 1.7}, "other_bonds_since_the_reactants": "Zn92–Cl116 and Zn94–Cl118 formed, and Zn92–O103, Zn92–O106, Zn94–O106 and Zn95–O103 parted"}, {"state": "the path's end", "is": "no minimum, but the point to which the atoms were dragged", "energy_eV": -1.98, "lengths_Å": {"H109–Cl117": 1.31, "Hf115–O106": 1.82, "O103–H109": 3.74, "H112–O103": 0.97, "Hf115–Cl117": 4.5, "O106–H112": 3.1}, "other_bonds_since_the_reactants": "Zn92–Cl116, Zn94–Cl118 and O103–Hf115 formed, and Zn92–O103, Zn92–O106, Zn94–O106 and Zn95–O103 parted"}, {"state": "the surface after the step", "is": "a minimum", "lengths_Å": {"Hf115–O106": 1.83, "H112–O103": 0.97, "O106–H112": 2.98}, "stiff_vibrations_per_cm": [3764], "bonded_neighbours_Å": {"O103": "H112 0.97, Zn97 2.05, Hf115 2.09", "O106": "Hf115 1.83, Zn102 1.93", "H112": "O103 0.97", "Hf115": "O106 1.83, O103 2.09, Cl119 2.34, Cl118 2.55, Cl116 2.58"}, "bader_charges_e": {"O103": -1.25, "O106": -1.2, "H112": 0.57, "Hf115": 2.49}, "gap_eV": {"r²SCAN+rVV10": 1.65, "HSE06-D3(BJ)": 2.97}, "band_edges_from_the_vacuum_eV": {"r²SCAN+rVV10": {"highest_filled": -6.16, "lowest_empty": -4.5}, "HSE06-D3(BJ)": {"highest_filled": -7.01, "lowest_empty": -4.05}}, "dipole_e_Å": -0.79, "other_bonds_since_the_reactants": "Zn92–Cl116, Zn94–Cl118 and O103–Hf115 formed, and Zn92–O103, Zn92–O106, Zn94–O106 and Zn95–O103 parted"}, {"state": "the leaving gas", "is": "a molecule of HCl", "lengths_Å": {"H109–Cl117": 1.28}, "stiff_vibrations_per_cm": [2970], "bonded_neighbours_Å": {"H109": "Cl117 1.28", "Cl117": "H109 1.28"}, "bader_charges_e": {"H109": 0.29, "Cl117": -0.29}, "homo_lumo_gap_eV": {"r²SCAN+rVV10": 7.77, "HSE06-D3(BJ)": 8.29}}]}, "structures": {"about": "Positions in Å of the reacting groups and the atoms that hold them, with the vacuum along +z. The slab is periodic in its plane, so two bonded atoms may be printed a cell apart. The minima and saddles are r²SCAN+rVV10's.", "the path's start": "Zn92 0.89 8.05 15.37; Zn94 0.83 4.62 15.52; Zn97 -2.03 9.59 15.26; Zn102 -1.92 6.43 15.42; O103 -2.02 9.20 17.29; O106 -1.33 6.61 17.30; H109 -2.76 9.39 17.87; H112 -1.78 8.24 17.43; Hf115 -0.04 6.35 18.60; Cl116 1.37 8.32 17.69; Cl117 -0.63 7.74 20.40; Cl118 1.99 5.08 17.76; Cl119 -0.77 4.30 19.61", "the surface after the step": "Zn92 0.93 8.09 15.32; Zn94 0.77 4.70 15.61; Zn97 -2.00 9.56 15.41; Zn102 -2.06 6.36 15.33; O103 -2.14 9.18 17.42; O106 -2.23 6.33 17.26; H112 -3.09 9.15 17.59; Hf115 -1.12 7.50 18.13; Cl116 0.82 9.10 17.55; Cl118 0.81 5.85 17.90; Cl119 -1.73 7.45 20.39"}, "notes_on_the_results": {"doubts": ["The path starts where O106–H112 parted already. No path up to there was converged, so a higher saddle may come first."]}, "run_times": ["search for the step's paths with the learned potential PET-MAD and D3(BJ) (119 atoms): 6,794 s on 16 vCPUs (Intel Xeon).", "first guesses at the step's saddles with the learned potential PET-MAD and D3(BJ) (119 atoms): 399 s on 16 vCPUs (AMD EPYC).", "searches for saddles and their ends with a learned potential, and not DFT, 3 runs (119 atoms): 56 to 455 s each on one shared H100.", "turning groups about their bonds, with no energies: 3 s on 4 vCPUs (AMD EPYC).", "relaxations with a learned potential, and not DFT, 2 runs (117 to 119 atoms): 49 s each on one shared H100.", "checks of the proposed structures with the learned potential PET-MAD and D3(BJ), 2 runs (119 atoms): 35 to 472 s each on 8 vCPUs (Intel Xeon).", "r²SCAN+rVV10 relaxation in our DFT code, with the learned potential PET-MAD choosing the steps, 10 runs (114 to 119 atoms): 33 to 101 s each on 16 vCPUs (AMD EPYC, Intel Xeon).", "r²SCAN+rVV10 single point in our DFT code, with a search for lower electronic states, 12 runs (114 to 119 atoms): 41 to 132 s each on 16 vCPUs (AMD EPYC, Intel Xeon).", "r²SCAN+rVV10 relaxation of a molecule in our DFT code, with the learned potential PET-MAD choosing the steps, 2 runs (2 to 5 atoms): 17 to 23 s each on 8 vCPUs (AMD EPYC, Intel Xeon).", "r²SCAN+rVV10 single point of a molecule in our DFT code, with a search for lower electronic states, 2 runs (2 to 5 atoms): 21 to 31 s each on 8 vCPUs (AMD EPYC).", "r²SCAN+rVV10 search for saddles and their ends in our DFT code, with the learned potential PET-MAD choosing the steps (119 atoms): 2,267 s on 16 vCPUs (AMD EPYC).", "search for the lowest product with the learned potential PET-MAD and D3(BJ) (119 atoms): 572 s on 16 vCPUs (AMD EPYC).", "rev-vdW-DF2 single point in our DFT code, with a search for lower electronic states, 2 runs (114 to 117 atoms): 48 to 56 s each on 16 vCPUs (AMD EPYC).", "RPBE single point in our DFT code, with a search for lower electronic states, 2 runs (114 to 117 atoms): 33 to 42 s each on 16 vCPUs (AMD EPYC).", "HSE06-D3(BJ) single point in our DFT code, with a search for lower electronic states, 2 runs (114 to 117 atoms): 16 to 19 s each on one H200.", "ωB97M-V single point in our DFT code, with a search for lower electronic states (117 atoms): 31 s on one H100.", "rev-vdW-DF2 single point of a molecule in our DFT code, with a search for lower electronic states, 2 runs (2 to 5 atoms): 14 to 22 s each on 8 vCPUs (AMD EPYC).", "RPBE single point of a molecule in our DFT code, with a search for lower electronic states, 2 runs (2 to 5 atoms): 8 to 9 s each on 8 vCPUs (AMD EPYC).", "HSE06-D3(BJ) single point of a molecule in our DFT code, with a search for lower electronic states, 2 runs (2 to 5 atoms): 14 to 24 s each on 8 vCPUs (AMD EPYC).", "ωB97M-V single point of a molecule in our DFT code, with a search for lower electronic states, 2 runs (2 to 5 atoms): 49 to 58 s each on 8 vCPUs (AMD EPYC, Intel Xeon).", "ωB97M-V single point in our DFT code, with a search for lower electronic states (114 atoms): 21 s on one H200.", "rev-vdW-DF2 single points on 2 structures in our DFT code, with a search for lower electronic states (119 atoms): 123 s on 16 vCPUs (AMD EPYC).", "RPBE single points on 2 structures in our DFT code, with a search for lower electronic states (119 atoms): 86 s on 16 vCPUs (AMD EPYC).", "HSE06-D3(BJ) single points on 2 structures in our DFT code, with a search for lower electronic states (119 atoms): 30 s on one H200.", "ωB97M-V single points on 2 structures in our DFT code, with a search for lower electronic states (119 atoms): 59 s on one H100.", "r²SCAN+rVV10 force constants by finite differences in our DFT code, 3 runs (114 to 119 atoms): 477 to 791 s each on 16 vCPUs (AMD EPYC).", "r²SCAN+rVV10 force constants by finite differences in our DFT code, 2 runs (2 to 5 atoms): 31 to 82 s each on 8 vCPUs (AMD EPYC)."]}